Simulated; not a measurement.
{"formula": "CaCl2·6H2O", "space_group": "P321", "property": "Bader charges", "method": {"name": "r²SCAN+rVV10, with Bader's analysis of the density", "program": "our DFT code", "known_error": "In our tests on over 100 crystals, our DFT code's and VASP's mean charges of an element differed by 0.01 e in the median, and by about 0.3 e at most, in perchlorates, where our DFT code's match a calculation with all the electrons."}, "notes": ["A Bader charge is not an oxidation state: in a salt it's usually smaller, and in an alloy it also counts how the atoms share the space.", "Our own script averages the atoms' charges, and gives any maximum of the density on a bond between two like atoms of a non-metal or metalloid to those atoms.", "The remaining notes are on the crystal's structure and ground state.", "The gap in r²SCAN+rVV10 is typically 20 to 30% too narrow, by our tests."], "values": {"mean_charges_e": {"Ca": 1.69, "O": -1.25, "H": 0.61, "Cl": -0.75}, "mean_basin_volumes_Å3": {"Ca": 11.6, "O": 16.9, "H": 2.1, "Cl": 31.4}}, "structure": {"cell": {"a": 7.796, "c": 3.835}, "sites": [["Ca", "1a", 0, 0, 0], ["O", "3e", 0.3126, 0, 0], ["O", "3f", 0.7867, 0, 0.5], ["H", "6g", 0.0997, 0.4374, 0.8975], ["H", "6g", 0.1137, 0.7674, 0.4731], ["Cl", "2d", "1/3", "2/3", 0.5659]], "relaxed_in": "r²SCAN+rVV10", "starting_structure": "a measured one from the Crystallography Open Database"}, "ground_state": {"method": "r²SCAN+rVV10", "program": "our DFT code", "energy_above_hull_meV_per_atom": 0, "magnetic_order": "none"}, "run_times": {"this_property": ["Our DFT code, r²SCAN+rVV10 single point with Bader charges (21 atoms, 250 k-points): 10 s on 16 vCPUs (AMD EPYC)."]}}